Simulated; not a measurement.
{"formula": "C15H13ClN2O2S", "space_group": "P-1", "property": "doping limits", "method": {"name": "r²SCAN+rVV10 supercells of the charged native defects, at one k-point, corrected for their size, and set against HSE06's band edges", "program": "VASP 6.6.1, with our DFT code for the band edges and the permittivity, and pydefect 0.10.1 for the correction", "known_error": "Where two crystals' limits differed by 0.75 eV or more, the one with the lower value had reached the higher measured carrier density in 26 of 26 p-type pairs, mostly against three oxides, and 36 of 47 n-type ones, and in wide gaps the limits can be too hopeful by 0.7 eV or more."}, "notes": ["A limit is the Fermi level at which the first of these native defects costs nothing, and says nothing of whether a dopant dissolves or is shallow. The growth may be as rich in Cl as the element is at 0 K, and isn't limited by the hot gas.", "The remaining notes are on the crystal's structure and ground state.", "In a crystal of molecules, the gap in r²SCAN+rVV10 was typically 35 to 45% narrower than by G₀W₀ in our tests."], "caution": "Some of these results are doubtful; see the notes after them.", "values": {"host_band_gap_eV": 3.06, "p_type_limit_above_valence_band_eV": null, "n_type_limit_below_conduction_band_eV": 1.56, "growth_for_these_limits": "the only one that competing phases leave"}, "structure": {"cell": {"a": 6.081, "b": 9.97, "c": 11.435, "alpha": 93.91, "beta": 93.88, "gamma": 93.91}, "sites": [["C", "2i", 0.0003, 0.3663, 0.3024], ["C", "2i", 0.001, 0.6531, 0.095], ["C", "2i", 0.0222, 0.7863, 0.2815], ["C", "2i", 0.0585, 0.8861, 0.8179], ["C", "2i", 0.0874, 0.3122, 0.7986], ["C", "2i", 0.1236, 0.2, 0.1644], ["C", "2i", 0.1565, 0.3284, 0.2242], ["C", "2i", 0.1807, 0.7197, 0.6788], ["C", "2i", 0.2041, 0.7128, 0.0706], ["C", "2i", 0.2104, 0.8461, 0.7394], ["C", "2i", 0.2246, 0.8461, 0.2544], ["C", "2i", 0.2447, 0.9888, 0.4296], ["C", "2i", 0.318, 0.8081, 0.1502], ["C", "2i", 0.3467, 0.4242, 0.205], ["C", "2i", 0.3877, 0.405, 0.6821], ["H", "2i", 0.0198, 0.4657, 0.3484], ["H", "2i", 0.0503, 0.1862, 0.6378], ["H", "2i", 0.0921, 0.419, 0.9679], ["H", "2i", 0.0786, 0.9844, 0.8653], ["H", "2i", 0.0845, 0.0281, 0.4081], ["H", "2i", 0.2246, 0.9068, 0.4879], ["H", "2i", 0.2762, 0.6839, -0.0108], ["H", "2i", 0.2967, 0.6883, 0.6161], ["H", "2i", 0.3515, 0.9145, 0.7258], ["H", "2i", 0.3561, 0.0698, 0.4729], ["H", "2i", 0.3705, 0.4806, 0.3828], ["H", "2i", 0.3649, 0.4378, 0.8533], ["H", "2i", 0.4776, 0.8549, 0.1334], ["O", "2i", 0.3418, 0.9443, 0.3256], ["O", "2i", 0.4256, 0.4325, 0.1096], ["N", "2i", 0.2894, 0.3823, 0.7807], ["N", "2i", 0.4265, 0.5045, 0.304], ["S", "2i", 0.3069, 0.341, 0.5452], ["Cl", "2i", 0.3107, 0.1398, 0.0699]], "relaxed_in": "r²SCAN+rVV10", "starting_structure": "a measured one from the Crystallography Open Database"}, "ground_state": {"method": "r²SCAN+rVV10", "program": "our DFT code", "energy_above_hull_meV_per_atom": 250, "magnetic_order": "none"}, "notes_on_the_results": {"notes": ["The limits are from vacancies of C, H, O, N, S and Cl; interstitial C, H, O, N, S and Cl; the antisites C on H, C on O, C on N, C on S, C on Cl, H on C, H on O, H on N, H on S, H on Cl, O on C, O on H, O on N, O on S, O on Cl, N on C, N on H, N on O, N on S, N on Cl, S on C, S on H, S on O, S on N, S on Cl, Cl on C, Cl on H, Cl on O, Cl on N and Cl on S. Of the sites of C and H, only three each were calculated. Net charges are in brackets, with any spin. The elements' usual charges are no guide here, so each is taken with its electrons paired at growing charges of both signs, up to one that is too great for it, and beyond 4 only as far as its ions' full charges lead. Unpaired electrons are tried where one of those states has a level for them. A listed state needn't be the defect's stable one anywhere in the gap, and at a high charge may include carriers that the host traps beside it. A defect that rebuilds its bonds in a way that wasn't calculated may cost less, which would make a limit too hopeful. The supercell has 136 atoms, and its images lie 11.3 Å apart. There, at one mean-value k-point, away from Γ, VASP relaxed 711 defect structures with PBEsol, and then, with r²SCAN+rVV10, each defect's best at each charge that it held. A relaxation stops, often at its first step in the second functional, once it is predicted to gain under 4 meV more in the first or 8 meV in the second, and that gain is counted. One that runs out of steps may have up to 50 meV left. The size correction (after Kumagai and Oba) uses a static permittivity of 2.9 to 4.2 by axis.", "Aligned by the mean electrostatic potential, HSE06's valence-band top lies 0.37 eV below r²SCAN+rVV10's, and its conduction-band bottom 0.35 eV above r²SCAN+rVV10's, whose gap is 2.35 eV with the supercell's settings. The chemical potentials are bounded by the crystal's competing phases, calculated in our DFT code with r²SCAN+rVV10 at 0 K, and by H₂, N₂ and O₂ at 1000 K and 1 bar, with free energies from CODATA and the NIST-JANAF tables. Any lower form of its own formula is ignored. These energies put the crystal 250 meV per atom above its competing phases of other formulas, so it is taken as level with them, which narrows the chemical potentials' range or fixes them. No growth is in equilibrium with so unstable a crystal. Its own atoms' chemical potentials are on average 0.25 eV higher than those that are used, and one element's may be many times that, which could shift a limit either way.", "p-type limit: not settled, since the atoms didn't settle around the Cl vacancy (+) and one form of H on O (+), which might pin first. The structures that did settle put it at 0.98 eV or more, counted from the valence-band top into the gap. With the Fermi level at that value, S on Cl (+) costs nothing. This is with chemical potentials, counted from the elements at 0 K, of 0.00 eV for C, −0.32 eV for H, −2.56 eV for O, −0.74 eV for N, −0.09 eV for S and −2.21 eV for Cl, in equilibrium with elemental C, solid CH₄ from the Materials Project, solid H₂O from the Materials Project, solid NH₄Cl from the Materials Project, solid (NH₄)₂S₅ from the Materials Project and solid (NH₄)₂S from OQMD. By these energies the crystal can't form from H₂, N₂ and O₂ at 1000 K and 1 bar (−0.71 eV for H, −1.03 eV for N and −1.10 eV for O). The limit depends on how stable solid (NH₄)₂S really is, for which only a predicted structure was used.", "In that growth, with the Fermi level at the valence-band top, the formation energies, in the order in which the donors would pin it, are −0.98 eV for S on Cl (+), −0.47 eV for H on S (+), −0.38 eV for H on O (+), −0.30 eV for S on O (+, spin 1/2), −0.26 eV for interstitial H (+), 0.12 eV for S on N (+), 0.19 eV for O on N (+), 1.15 eV for C on O (2+), 0.65 eV for C on O (+, spin 1/2), 1.37 eV for O on C (2+), 1.72 eV for H on N (2+), 1.83 eV for interstitial C (2+), 1.04 eV for C on N (+), 1.05 eV for C on Cl (+), 1.06 eV for N on O (+), 1.10 eV for N on C (+), 2.27 eV for S on C (2+), 2.38 eV for interstitial S (2+), 1.19 eV for S on H (+), 1.19 eV for N on Cl (+, spin 1/2), 1.19 eV for S on C (+, spin 1/2), 1.20 eV for Cl on S (+), 1.37 eV for H on C (+), 1.39 eV for interstitial S (+, spin 1/2), 1.59 eV for H on N (+, spin 1/2), 3.27 eV for Cl on N (2+), 1.76 eV for interstitial O (+, spin 1/2), 1.78 eV for Cl on O (+), 3.75 eV for C on H (2+, spin 1/2), 6.04 eV for C on H (3+), 2.05 eV for interstitial C (+, spin 1/2), 2.22 eV for interstitial N (+), 2.32 eV for O on H (+), 2.33 eV for interstitial Cl (+), 5.91 eV for N on H (2+), 3.18 eV for C on H (+), 3.32 eV for Cl on N (+, spin 1/2), 4.84 eV for N on H (+, spin 1/2) and 5.47 eV for Cl on C (+). Where a defect costs more at a greater charge, by these energies it never takes that charge with the Fermi level in the gap. For the C vacancy (2+), the H vacancy (+), the N vacancy (+), a lower form of interstitial S (2+), a lower form of interstitial Cl (+), a lower form of H on C (+), a lower form of H on N (2+), a lower form of N on H (2+), a lower form of S on C (2+), a lower form of Cl on C (+) and a lower form of Cl on N (2+) there is only a rough estimate from PBEsol, by which each would pin the Fermi level later. S on Cl (+) has 2 C at 1.77 to 1.90 Å, where Cl had 1 C at 1.73 Å, and lies 1.1 Å off the site.", "n-type limit: 1.56 eV, counted from the conduction-band bottom into the gap. With the Fermi level there, S on Cl (−) costs nothing. This is in the same growth. The limit depends on how stable solid (NH₄)₂S really is, for which only a predicted structure was used.", "In that growth, with the Fermi level at the conduction-band bottom, the formation energies, in the order in which the acceptors would pin it, are −1.56 eV for S on Cl (−), −1.10 eV for O on Cl (−), −0.50 eV for H on C (−), −0.22 eV for C on N (−), 0.00 eV for the C vacancy (2−), 0.05 eV for the H vacancy (−), 0.14 eV for N on C (−), 0.21 eV for O on N (−), 0.21 eV for interstitial H (−), 0.30 eV for N on S (−), 0.31 eV for H on O (−), 0.32 eV for S on C (−, spin 1/2), 0.40 eV for the C vacancy (−, spin 1/2), 0.45 eV for N on O (−), 0.92 eV for S on C (2−), 0.55 eV for H on N (−, spin 1/2), 0.56 eV for S on H (−), 0.60 eV for the Cl vacancy (−), 0.76 eV for N on Cl (−, spin 1/2), 0.77 eV for interstitial Cl (−), 0.78 eV for O on H (−), 1.82 eV for O on C (2−), 2.00 eV for interstitial S (2−), 2.12 eV for N on Cl (2−), 1.12 eV for O on C (−, spin 1/2), 2.28 eV for interstitial O (2−), 2.62 eV for H on C (2−, spin 1/2), 1.32 eV for interstitial S (−, spin 1/2), 1.43 eV for S on N (−), 4.43 eV for H on C (3−), 1.67 eV for C on Cl (−), 3.42 eV for C on S (2−), 1.89 eV for interstitial O (−, spin 1/2), 4.29 eV for N on H (2−), 2.18 eV for H on S (−), 2.19 eV for the N vacancy (−), 4.47 eV for interstitial C (2−), 2.25 eV for interstitial N (−), 2.27 eV for Cl on S (−), 2.50 eV for Cl on O (−), 2.76 eV for C on S (−, spin 1/2), 2.89 eV for interstitial C (−, spin 1/2), 2.92 eV for N on H (−, spin 1/2), 3.96 eV for Cl on C (−) and 4.49 eV for C on H (−). Where a defect costs more at a greater charge, by these energies it never takes that charge with the Fermi level in the gap. For a lower form of the N vacancy (−), a lower form of interstitial N (−), C on O (2−), a lower form of N on C (−), a lower form of Cl on C (−), Cl on H (2−) and a lower form of Cl on O (−) there is only a rough estimate from PBEsol, by which each would pin the Fermi level later. S on Cl (−) has 1 C at 1.72 Å, where Cl had 1 C at 1.73 Å.", "HSE06 often falls short in a gap this wide. DD-RSH-CAM, a hybrid whose exact exchange follows the crystal's screening in r²SCAN, puts the band edges 4.5 eV apart, by our DFT code and without spin–orbit coupling. In oxides that is often 0.5 eV or more too wide. With its edges in place of HSE06's, the same defects would give an n-type limit of 2.28 eV. In our tests on four oxides and nitrides, published n-type limits lay within about 0.2 eV of DD-RSH-CAM's, and three p-type ones between the two hybrids'.", "The C vacancy (4+), the C vacancy (3+), the H vacancy (3+), the H vacancy (2+), the O vacancy (2+), the O vacancy (+), the N vacancy (3+), the N vacancy (2+), the S vacancy (2+), the S vacancy (+), the Cl vacancy (3+), the Cl vacancy (2+), interstitial C (4+), interstitial C (3+), interstitial H (3+), interstitial H (2+), interstitial O (2+), interstitial N (3+), interstitial N (2+), interstitial S (4+), interstitial S (3+), interstitial Cl (3+), interstitial Cl (2+), C on O (4+), C on O (3+), C on N (3+), C on N (2+), C on S (2+), C on Cl (3+), C on Cl (2+), H on C (3+), H on C (2+), H on O (3+), H on O (2+), H on N (4+), H on N (3+), H on S (3+), H on S (2+), H on Cl (2+), H on Cl (+), O on C (4+), O on C (+), O on C (3+), O on H (3+), O on H (2+), O on N (3+), O on N (2+), O on S (2+), O on S (+), O on Cl (+), N on C (3+), N on C (2+), N on H (4+), N on H (3+), N on O (3+), N on O (2+), N on S (+), N on Cl (2+), S on C (4+), S on C (3+), S on H (3+), S on H (2+), S on O (2+), S on N (3+), S on N (2+), S on Cl (3+), S on Cl (2+), Cl on C (3+), Cl on C (2+), Cl on H (2+), Cl on H (+), Cl on O (3+), Cl on O (2+), Cl on N (4+), Cl on N (3+), Cl on S (3+) and Cl on S (2+) are left out, since each doesn't hold that charge here, and takes electrons from the valence band or from distant atoms. The C vacancy (4−), the C vacancy (3−), the H vacancy (3−), the H vacancy (2−), the O vacancy (2−), the O vacancy (−), the N vacancy (3−), the N vacancy (2−), the S vacancy (2−), the S vacancy (−), the Cl vacancy (3−), the Cl vacancy (2−), interstitial C (4−), interstitial C (3−), interstitial H (3−), interstitial H (2−), interstitial O (4−), interstitial O (3−), interstitial N (3−), interstitial N (2−), interstitial S (4−), interstitial S (3−), interstitial Cl (3−), interstitial Cl (2−), C on H (3−), C on H (2−), C on O (4−), C on O (3−), C on N (3−), C on N (2−), C on S (4−), C on S (3−), C on Cl (3−), C on Cl (2−), H on O (3−), H on O (2−), H on N (2−), H on S (3−), H on S (2−), H on Cl (2−), H on Cl (−), O on C (4−), O on C (3−), O on H (3−), O on H (2−), O on N (3−), O on N (2−), O on S (2−), O on S (−), O on Cl (3−), O on Cl (2−), N on C (3−), N on C (2−), N on H (4−), N on H (3−), N on O (3−), N on O (2−), N on S (3−), N on S (2−), N on Cl (4−), N on Cl (3−), S on C (4−), S on C (3−), S on H (3−), S on H (2−), S on O (2−), S on O (−), S on N (3−), S on N (2−), S on Cl (3−), S on Cl (2−), Cl on C (3−), Cl on C (2−), Cl on H (4−), Cl on H (3−), Cl on O (3−), Cl on O (2−), Cl on N (2−), Cl on S (3−) and Cl on S (2−) are left out, since each doesn't hold that charge here, and gives electrons to the conduction band or to distant atoms. Whether a defect holds a charge was tested only in PBEsol or r²SCAN, so a state that is left out might be held with the Fermi level between r²SCAN's band edge and HSE06's. One of the runs for each of H on C (+), Cl on C (+), Cl on H (2+), interstitial O (2−) and N on Cl (2−) gave no usable energy, so a cheaper form may have been missed. A hole or an electron in a wide orbital that is made of a band's own states is taken to move with that band's edge from r²SCAN to HSE06. The formation energies above include that change, which is 0.37 eV for interstitial O (+, spin 1/2), 0.73 eV for C on H (3+), 0.73 eV for S on C (2+), 0.37 eV for S on O (+, spin 1/2), 0.70 eV for interstitial C (2−), 0.35 eV for H on N (−, spin 1/2) and 0.70 eV for H on S (−)."]}, "run_times": {"this_property": ["Our DFT code, r²SCAN single point, 2 runs (68 atoms): 10 s (16 k-points) and 32 s (60 k-points) on 16 vCPUs (Intel Xeon).", "Our DFT code, r²SCAN single point with band energies, 3 runs (68 atoms): from 11 s (32 k-points, bands at 4 k-points) to 22 s (16 k-points, bands at 86 k-points) on 16 vCPUs (AMD EPYC), summing to 47 s.", "Our DFT code, HSE06 single point with band energies (68 atoms, 16 k-points, bands at 1 k-point): 6.8 min on 32 vCPUs (Intel Xeon).", "Our DFT code, r²SCAN DFPT Γ-point phonons, permittivity and Born charges with their ground state (68 atoms, 24 k-points, further k-points of its own for the field's response): 5.5 min on 16 vCPUs (Intel Xeon).", "pydefect, finite-size charge corrections, 793 runs: 1 to 5 s each on 4 vCPUs, summing to 29 min.", "Our DFT code, r²SCAN DFPT permittivity and Born charges with their ground state (68 atoms, 24 k-points, further k-points of its own for the field's response): 31 s on 16 vCPUs (AMD EPYC).", "Our DFT code, RPA@r²SCAN dielectric matrix at one q-point with its ground state (68 atoms, 2 k-points, 2,871 empty bands, 100 eV screening cutoff): 3.7 min on 16 vCPUs (AMD EPYC).", "Our DFT code, DD-RSH-CAM single point (68 atoms, 16 k-points): 5.0 min on 32 vCPUs (Intel Xeon).", "Our DFT code, DD-RSH-CAM's screened stand-in single point with band energies (68 atoms, 16 k-points, bands at 1 k-point): 12 min on 32 vCPUs (Intel Xeon).", "Its runs, timed or not, include those on the perfect crystal, and any on an element, but not those behind its hull of competing phases."]}}